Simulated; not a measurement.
{"formula": "ZrPd8Zn2", "space_group": "C2/m", "property": "optical response and colour of a metal", "method": {"name": "r²SCAN", "program": "dft", "known_error": "In our tests on 21 metals, its reflectance near 633 nm missed the measured one by 4 percentage points in the median, but by 19 to 28 in copper, TiN and AuAl₂, and in an earlier test by 38 in VN."}, "notes": ["The spectrum is that of independent particles, without local fields or spin–orbit coupling. The free electrons' damping isn't calculated, but taken as 0.1 eV. The transitions between bands are smeared by 0.1 eV, and their lifetimes, which would smooth peaks and dips, are left out.", "A reflectance is a flat surface's at normal incidence, and the colour is that of its mirror reflection in daylight. They and ε are means over polarisations. The film is free-standing and has that mean ε, and the sunlight is AM1.5G. The sphere is far smaller than the wavelength, and a value for a range is a mean over photon energy.", "The lowest plasmon is taken as the first energy at which ε₁ rises through zero with an ε₂ under 2, or under 5 if that zero is sharp."], "values": {"unscreened_plasma_energy_of_free_electrons_eV": 3.27, "least_unscreened_plasma_energy_over_polarisations_eV": 2.84, "polarisation_of_plasmon_and_onset": "in the direction in which the crystal conducts best", "lowest_plasmon_eV": null, "interband_onset_eV": null, "reflectance_percent": {"450 nm": 57, "550 nm": 58, "633 nm": 59, "650 nm": 59}, "permittivity_at_633_nm": {"ε1": -3.1, "ε2": 24}, "interband_ε2": {"0.5 eV": 71, "0.75 eV": 51, "1 eV": 42, "1.25 eV": 38, "1.5 eV": 30, "2 eV": 23, "3 eV": 16, "5 eV": 6.3}, "plasmonic_quality_−ε1/ε2_at_633_nm": 0.13, "colour_CIELAB": {"L*": 81, "a*": 1, "b*": 0, "C*": 1}, "sunlight_absorbed_by_an_opaque_piece_percent": 38, "daylight_through_a_10_nm_film_percent": 20, "width_of_hyperbolic_range_eV": 0.0, "absorption_of_a_small_sphere_in_water_um2_per_um3": {"400 to 700 nm": 13, "700 to 1350 nm": 4.4}, "mean_interband_ε2_from_800_to_2500_nm": 44}, "structure": {"cell": {"a": 13.889, "b": 4.033, "c": 6.242, "beta": 108.04}, "sites": [["Zr", "2a", 0, 0, 0], ["Pd", "4i", 0.1002, 0, 0.4645], ["Pd", "4i", 0.1817, 0, 0.9251], ["Pd", "4i", 0.3558, 0, 0.7988], ["Pd", "4i", 0.4563, 0, 0.2728], ["Zn", "4i", 0.2777, 0, 0.352]], "relaxed_in": "r²SCAN", "starting_structure": "a calculated one from the Alexandria database"}, "ground_state": {"method": "r²SCAN", "program": "dft", "energy_above_hull_meV_per_atom": 58, "magnetic_order": "none"}, "notes_on_the_results": {"notes": ["The free electrons' plasma energy is 3.27 eV (3.8 perpendicular to the bc plane, 3.1 along c and 2.8 along b). The plasmon is given for light polarised in the direction in which the crystal conducts best. That polarisation's ε₁ first rises through zero at 1.00 eV, but with an ε₂ of 40 that is too damped to count as a plasmon. That polarisation has no plasmon up to 24 eV.", "For light polarised in the direction in which the crystal conducts best, the ε₂ of the transitions between bands is already over 1 at 0.3 eV, the lowest energy that is looked at, so no onset is given.", "At 633 nm, depending on the polarisation, the reflectance runs from 56 to 61%, a contrast of 5 points.", "The absorption of a small sphere of it in water has no strong, clear peak between 0.5 and 5 eV, but rises to 85 μm² per μm³ by 5 eV. The sphere's plasmon needs ε₁ near −3.5 and a small ε₂.", "From 0.69 eV to 1.22 eV, ε₁ is negative for one polarisation and positive for another, and that is the widest of several such stretches. But to count as hyperbolic it has to be larger in size than ε₂ in both, and no such range is 0.05 eV wide. Within that stretch it comes nearest at 1.00 eV, where ε is −12 + 44i at 15° from c and 4.9 + 45i along b."]}, "run_times": {"this_property": ["r²SCAN single point with independent-particle optics (11 atoms, 432 k-points, 187 bands, k·p interpolation between the k-points): 72 s on 16 vCPUs (AMD EPYC)."]}}